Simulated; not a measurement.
{"formula": "Ta2Mn", "space_group": "Cmcm", "property": "electric field gradients and quadrupole couplings", "method": {"name": "r²SCAN", "program": "dft", "known_error": "In our tests on 74 crystals, 83 quadrupole couplings of various elements lay typically 10% from the measured ones, and within 25% four times in five, though small ones can be far off."}, "notes": ["The gradients are for atoms at rest. Vzz is the tensor's principal value of largest size. A coupling is the size of eQVzz/h, for the isotope's tabulated quadrupole moment Q (Stone, IAEA, INDC(NDS)-0833, 2021). A site's number counts its element's sites in the structure's order.", "Spin–orbit coupling is left out, which can move the gradients at and beside Ta. In our tests it moved some heavy elements' by next to nothing, and Bi's in Bi₂Se₃ by over half."], "caution": "Some of these results are doubtful; see the notes after them.", "structure": {"cell": {"a": 3.123, "b": 13.391, "c": 4.436}, "sites": [["Ta", "4c", 0, 0.0764, 0.25], ["Ta", "4c", 0, 0.7587, 0.25], ["Mn", "4c", 0, 0.4195, 0.25]], "relaxed_in": "r²SCAN", "starting_structure": "a calculated one from the Alexandria database"}, "values": {"sites": {"Ta1": {"Vzz_1e21_V_per_m2": 2.16, "asymmetry": 0.14, "isotope": "181Ta", "quadrupole_coupling_size_MHz": 166, "highest_NQR_line_MHz": 35.5}, "Ta2": {"Vzz_1e21_V_per_m2": 7.53, "asymmetry": 0.75, "isotope": "181Ta", "quadrupole_coupling_size_MHz": 577, "highest_NQR_line_MHz": 116}, "Mn": {"Vzz_1e21_V_per_m2": 1.13, "asymmetry": 0.55, "Vzz_axis": "along a", "isotope": "55Mn", "quadrupole_coupling_size_MHz": 9.06, "highest_NQR_line_MHz": 2.58}}}, "ground_state": {"method": "r²SCAN", "program": "dft", "energy_above_hull_meV_per_atom": 59, "magnetic_order": "none"}, "notes_on_the_results": {"notes": ["By Löwdin's projections, Mn's d orbitals hold 5.96 electrons, and dxy + dx²−y² − (dxz + dyz)/2 − dz² is +0.02, with z along the axis of Vzz. These counts move charge from anions to cations, so they compare only between sites with like neighbours, and to about 0.03 electron. A positive imbalance makes Vzz more positive, but uneven p orbitals, which aren't counted, often outweigh it.", "At Ta1 and Ta2, a coarser mesh of k-points may change the gradient by up to a quarter, or by 0.04 × 10²¹ V/m² where it is small.", "The remaining notes are on the crystal's structure and ground state.", "Another structure of this formula, one from Alexandria in space group I4/mmm, lies 41 meV per atom below the crystal."]}, "run_times": {"this_property": ["r²SCAN single point with electric field gradients (6 atoms, 4,500 k-points): 10 s on 16 vCPUs (AMD EPYC).", "r²SCAN single point with electric field gradients (6 atoms, 2,058 k-points): 61 s on 4 vCPUs (Intel Xeon).", "r²SCAN single point (6 atoms, 972 k-points): 47 s on 4 vCPUs (Intel Xeon).", "Together these used 9.9 vCPU-minutes."]}}